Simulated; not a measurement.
{"formula": "Ce5Ir4", "space_group": "Pnma", "property": "plasma frequency and Fermi velocity", "method": {"name": "r²SCAN", "program": "The DFT code and BoltzTraP2 26.3.1", "known_error": "In our tests on 28 metals, its plasma frequencies missed the measured ones by 13% in the median and were mostly too high, most of all in the magnets Fe and FeSn, at 1.7 and 2.6 times the measured."}, "notes": ["BoltzTraP2 interpolated the bands from 2197 irreducible k-points. The sums over the Fermi surface are at 300 K, without spin–orbit coupling. The plasma frequency is Drude's, unscreened. All electrons are taken to have one mean free path λ, which isn't calculated. Correlations that make electrons heavier are left out.", "These are the figures of the magnetic order that is given, and can change much with that order.", "Where Ce's 4f states lie at the Fermi level, their correlation can make the real velocity and plasma frequency far lower.", "The remaining notes are on the crystal's structure and ground state.", "r²SCAN leaves the 4f electron of trivalent Ce at the Fermi level, which can make an insulator a metal. A partly filled 4f shell has several states in r²SCAN, and a calculation can end in one that is up to 0.1 eV per atom above the lowest.", "r²SCAN can give a metal moments that are too large, or that the real one lacks, and can choose the wrong order."], "caution": "The crystal's structure or ground state is in some doubt; see the notes after the results.", "values": {"plasma_frequency_eV": 1.24, "rms_fermi_velocity_1e5_m_per_s": 0.94, "resistivity_times_mean_free_path_1e-16_ohm_m2": 36.1, "lowest_plasma_frequency_eV": 1.19, "highest_plasma_frequency_eV": 1.3, "resistivity_times_mean_free_path_along_best_axis_1e-16_ohm_m2": 34.0, "resistivity_times_mean_free_path_along_worst_axis_1e-16_ohm_m2": 37.8, "spin_polarisation_of_current_percent": -33}, "structure": {"cell": {"a": 7.399, "b": 14.782, "c": 7.586}, "sites": [["Ce", "4c", 0.1876, 0.25, 0.0242], ["Ce", "8d", 0.0076, 0.5927, 0.6779], ["Ce", "8d", 0.1547, 0.6208, 0.1653], ["Ir", "4c", 0.0461, 0.25, 0.6297], ["Ir", "4c", 0.3084, 0.25, 0.3682], ["Ir", "8d", 0.1877, 0.0369, 0.9578]], "relaxed_in": "r²SCAN", "starting_structure": "a measured one from the Crystallography Open Database"}, "ground_state": {"method": "r²SCAN", "program": "dft", "energy_above_hull_meV_per_atom": 9, "magnetic_order": "ferromagnetic", "kind_of_order_is_decided_in_this_method": false}, "notes_on_the_results": {"notes": ["The plasma frequency is 1.30 eV along a, 1.23 along c and 1.19 along b, with a root mean square of 1.24.", "The resistivity times λ is 34.0 × 10⁻¹⁶ Ω m² along a, 36.8 along b and 37.8 along c, with a harmonic mean of 36.1.", "The mean plasma frequency is 0.72 eV for the majority spin and 1.01 eV for the minority spin, which add in squares. In these sums the two spins have 1.12 and 0.41 states per eV and atom, with root-mean-square velocities of 0.63 and 1.48 × 10⁵ m/s. With one relaxation time, the current's spin polarisation is 33%, in favour of the minority spin.", "The remaining notes are on the crystal's structure and ground state.", "The magnetic order is undecided, since the lowest states are too close to rank with confidence."]}, "run_times": {"this_property": ["r²SCAN single point with band energies, 43 runs (36 atoms, 120 k-points, spin-polarised): from 3.6 min (bands at 27 k-points) to 15 min (bands at 138 k-points) on 16 vCPUs (Intel Xeon), summing to 6.0 h.", "BoltzTraP2, band interpolation and Boltzmann transport, 6 runs (36 atoms): from 6 s (76 bands, 27 irreducible k-points) to 77 s (80 bands, 2,197 irreducible k-points) on 4 vCPUs, summing to 2.0 min.", "Together these used 96 vCPU-hours."]}}